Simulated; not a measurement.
{"material": "amorphous Ba₂Ta₂O₇ on Si", "family": "amorphous insulators on silicon, germanium and other cubic channels", "design": {"channel": "Si", "host": "Ta", "guest": "Ba", "share": 0.5, "nitrogen": 0}, "what": "one periodic stack of amorphous Ba₂Ta₂O₇ and Si(001), with two interfaces", "formula": "Ba18Ta18O79Si88", "method": "A stack is periodic, with two abrupt interfaces on Si(001), and has no native oxide, interlayer, hydrogen or fixed charge. The insulator has just enough extra anions to take the electrons of the faces' cut bonds. The insulator was melted and quenched between the faces by the learned potential PET-MAD, with every mass set to 25 u, under restraints that keep the channel whole, its back bonds free of anions, the anions apart and the film unpolarised. Then r²SCAN relaxed it for up to about eight steps at one k-point, with the channel's inner planes held, and lined up the two sides by the potentials at their atoms. The insulator's edges are medians over 6 cells of the glass alone, which PET-MAD quenched and r²SCAN relaxed. They are from PBE0 with 1/ε∞ of exact exchange, in one snapshot of PET-MAD's zero-point and 300 K vibrations. The channel's edges are HSE06's at r²SCAN's lattice, with the valence edge raised as spin–orbit coupling raises r²SCAN's. The code is our DFT code, but for the channel's lattice and spin–orbit shift and the glass's ε∞, which are VASP's.", "check_against_measurements": {"summary": "This method failed its check, against internal photoemission from one group on 12 channels and photoemission from seven groups on silicon. Between channels, a change in the insulator's conduction edge over the channel's valence edge was 0.68 eV off (root mean square), where 0.5 was allowed and predicting no change gives 0.70. A change of insulator was 0.69 eV off for electrons, against 0.64, and 0.87 for holes, against 0.92. Without silica, both were about twice as far off as predicting no change. Against internal photoemission, the conduction edges of insulators other than silica lay 0.5 eV too low on silicon, on average, and 0.5 eV too high on germanium. Barriers for holes were 0.7 eV too high on average, and Al₂O₃'s and HfO₂'s on silicon 0.9 to 2.3 eV too high. Nine of the alloy channels weren't compared, SiGe among them. The channel's gap, which the barrier for electrons subtracts, is unchecked, as are the density, the permittivity and the bonds.", "properties": {}}, "caveats": ["The potential feels no long-range field, and it sets where the ions near the interface end up, and so the interface's dipole. Melting eight pairs again in r²SCAN moved their mean barriers by up to 0.7 eV, and the standard errors leave that out.", "A stack has a gap if r²SCAN gives it over 0.3 eV at its one k-point. The others are averaged in, and the mean is unsound if they are the majority.", "By our own rule, a cell is partly crystallised if its cations' strongest Bragg peak is over half a perfect crystal's. Glassy ones have 0.15 to 0.4 of it, and some lie between.", "The hybrid's gaps of these glasses can miss those of real films by about 2 eV either way. Silica's is 9.9 eV against a measured 8.9 (Afanas'ev and Stesmans, 2000)."], "against_photoemission": "This very pair wasn't compared. In the check's Ta₂O₅ on Si, the barrier for holes is 0.53 eV above one group's measured value. This design may miss by another amount.", "this_stack": {"electron_barrier_ev": 1.414, "hole_barrier_ev": 3.685, "r2scan_gap_at_one_k_point_ev": 1.211}, "mean_of_all_stacks": {"electron_barrier_ev": 1.312, "hole_barrier_ev": 3.787, "percent_with_a_gap": 100.0}, "partly_crystallised": false, "strongest_bragg_peak_of_the_cations": 0.283, "mean_atom_of_the_channel_faces": {"bonds_to_insulator_anions": 2.0, "bonds_to_insulator_cations": 0.0, "bonds_along_the_face": 0.0, "share_with_under_four_bonds": 0.0}, "largest_force_left_ev_angstrom": 0.103, "quench_ps": 13.8, "structure_from_learned_potential": {"lattice_angstrom": [[10.88, 0.0, 0.0], [0.0, 10.88, 0.0], [0.0, 0.0, 33.11]], "sites_fractional": [["Si", 0.0218, 0.0205, 0.4149], ["Si", 0.2329, 0.2316, 0.4137], ["Si", 0.0264, 0.5192, 0.4079], ["Si", 0.2297, 0.7217, 0.4014], ["Si", 0.5161, 0.0167, 0.4172], ["Si", 0.7174, 0.2272, 0.4107], ["Si", 0.5006, 0.5169, 0.4116], ["Si", 0.7224, 0.7189, 0.4155], ["Si", 0.1296, 0.3711, 0.3696], ["Si", 0.3752, 0.1209, 0.3729], ["Si", 0.1165, 0.8752, 0.3698], ["Si", 0.3731, 0.6159, 0.3644], ["Si", 0.6128, 0.372, 0.371], ["Si", 0.8692, 0.1194, 0.3731], ["Si", 0.6231, 0.8721, 0.3749], ["Si", 0.8698, 0.6228, 0.3718], ["Si", 0.995, 0.2474, 0.3303], ["Si", 0.2499, 0.9983, 0.3299], ["Si", 0.9932, 0.7484, 0.3291], ["Si", 0.2469, 0.4929, 0.3262], ["Si", 0.4939, 0.2464, 0.3292], ["Si", 0.7478, 0.9944, 0.3308], ["Si", 0.5005, 0.7531, 0.3292], ["Si", 0.7469, 0.4947, 0.3301], ["Si", 0.125, 0.125, 0.2875], ["Si", 0.375, 0.375, 0.2875], ["Si", 0.125, 0.625, 0.2875], ["Si", 0.375, 0.875, 0.2875], ["Si", 0.625, 0.125, 0.2875], ["Si", 0.875, 0.375, 0.2875], ["Si", 0.625, 0.625, 0.2875], ["Si", 0.875, 0.875, 0.2875], ["Si", 0.0, 0.0, 0.2464], ["Si", 0.25, 0.25, 0.2464], ["Si", 0.0, 0.5, 0.2464], ["Si", 0.25, 0.75, 0.2464], ["Si", 0.5, 0.0, 0.2464], ["Si", 0.75, 0.25, 0.2464], ["Si", 0.5, 0.5, 0.2464], ["Si", 0.75, 0.75, 0.2464], ["Si", 0.125, 0.375, 0.2054], ["Si", 0.375, 0.125, 0.2054], ["Si", 0.125, 0.875, 0.2054], ["Si", 0.375, 0.625, 0.2054], ["Si", 0.625, 0.375, 0.2054], ["Si", 0.875, 0.125, 0.2054], ["Si", 0.625, 0.875, 0.2054], ["Si", 0.875, 0.625, 0.2054], ["Si", 0.0, 0.25, 0.1643], ["Si", 0.25, 0.0, 0.1643], ["Si", 0.0, 0.75, 0.1643], ["Si", 0.25, 0.5, 0.1643], ["Si", 0.5, 0.25, 0.1643], ["Si", 0.75, 0.0, 0.1643], ["Si", 0.5, 0.75, 0.1643], ["Si", 0.75, 0.5, 0.1643], ["Si", 0.125, 0.125, 0.1232], ["Si", 0.375, 0.375, 0.1232], ["Si", 0.125, 0.625, 0.1232], ["Si", 0.375, 0.875, 0.1232], ["Si", 0.625, 0.125, 0.1232], ["Si", 0.875, 0.375, 0.1232], ["Si", 0.625, 0.625, 0.1232], ["Si", 0.875, 0.875, 0.1232], ["Si", 0.0002, 0.0013, 0.0802], ["Si", 0.249, 0.251, 0.0825], ["Si", 0.9995, 0.5034, 0.0826], ["Si", 0.2475, 0.7525, 0.0811], ["Si", 0.5054, 0.993, 0.084], ["Si", 0.7514, 0.2502, 0.0815], ["Si", 0.5003, 0.4995, 0.0812], ["Si", 0.7513, 0.7495, 0.0809], ["Si", 0.127, 0.3809, 0.0425], ["Si", 0.3778, 0.1182, 0.0463], ["Si", 0.1243, 0.879, 0.0372], ["Si", 0.3733, 0.6241, 0.0409], ["Si", 0.6269, 0.3761, 0.0395], ["Si", 0.8811, 0.1321, 0.039], ["Si", 0.6271, 0.8736, 0.0396], ["Si", 0.8795, 0.6294, 0.0393], ["Si", 0.9887, 0.285, 0.9988], ["Si", 0.2787, 0.9875, 0.0009], ["Si", 0.0258, 0.7301, 0.9951], ["Si", 0.2313, 0.5172, 0.9993], ["Si", 0.5193, 0.2151, 0.0054], ["Si", 0.7367, 0.0212, 0.0004], ["Si", 0.4765, 0.7668, 0.9999], ["Si", 0.7735, 0.4856, 0.9993], ["O", 0.4418, 0.2421, 0.9642], ["O", 0.9423, 0.2442, 0.8642], ["O", 0.4582, 0.971, 0.4599], ["O", 0.1854, 0.6808, 0.889], ["O", 0.2537, 0.0512, 0.9569], ["Ta", 0.8783, 0.4972, 0.5695], ["O", 0.7683, 0.7461, 0.4603], ["O", 0.4403, 0.403, 0.5463], ["O", 0.2611, 0.5711, 0.7195], ["O", 0.6168, 0.1272, 0.4293], ["O", 0.2118, 0.7378, 0.5036], ["O", 0.3232, 0.7845, 0.4341], ["Ta", 0.6513, 0.6741, 0.6248], ["Ba", 0.4659, 0.4437, 0.7184], ["O", 0.0544, 0.2526, 0.957], ["Ba", 0.1295, 0.2961, 0.6162], ["Ba", 0.1337, 0.3924, 0.8965], ["O", 0.2701, 0.2749, 0.4579], ["O", 0.3738, 0.8748, 0.9883], ["O", 0.7189, 0.5454, 0.9594], ["Ta", 0.9335, 0.1835, 0.8124], ["O", 0.0386, 0.0226, 0.8302], ["O", 0.5671, 0.8351, 0.6204], ["Ba", 0.5842, 0.2187, 0.8402], ["O", 0.0026, 0.4221, 0.5309], ["Ta", 0.3274, 0.8488, 0.4872], ["Ta", 0.3909, 0.484, 0.5931], ["O", 0.3817, 0.3058, 0.8901], ["O", 0.096, 0.2555, 0.7951], ["Ba", 0.9936, 0.0568, 0.9221], ["O", 0.4791, 0.6377, 0.5912], ["O", 0.0191, 0.9587, 0.5485], ["O", 0.6136, 0.6145, 0.4221], ["O", 0.4409, 0.4888, 0.4547], ["O", 0.5129, 0.7155, 0.9556], ["Ba", 0.7308, 0.0834, 0.7325], ["O", 0.0036, 0.9792, 0.4616], ["O", 0.3052, 0.254, 0.7351], ["O", 0.5451, 0.2326, 0.7577], ["O", 0.4713, 0.0598, 0.8978], ["O", 0.9845, 0.4575, 0.4515], ["Ta", 0.583, 0.8403, 0.7892], ["Ba", 0.0434, 0.797, 0.6193], ["Ba", 0.8462, 0.5106, 0.8169], ["O", 0.7747, 0.422, 0.5217], ["O", 0.1301, 0.098, 0.6931], ["Ba", 0.8232, 0.7041, 0.7144], ["O", 0.9743, 0.1148, 0.7497], ["O", 0.6282, 0.1223, 0.9905], ["O", 0.8122, 0.2849, 0.7918], ["O", 0.7526, 0.7952, 0.814], ["O", 0.0067, 0.7304, 0.8306], ["O", 0.129, 0.6251, 0.4242], ["Ba", 0.2189, 0.7056, 0.791], ["O", 0.2955, 0.8231, 0.6135], ["Ta", 0.4131, 0.1249, 0.7577], ["Ta", 0.0548, 0.9526, 0.7221], ["Ta", 0.2171, 0.0596, 0.8274], ["O", 0.1675, 0.1826, 0.5461], ["Ta", 0.3568, 0.162, 0.9179], ["O", 0.3741, 0.5204, 0.8099], ["O", 0.6646, 0.8589, 0.7405], ["O", 0.3988, 0.3951, 0.6401], ["O", 0.9637, 0.871, 0.7667], ["O", 0.7928, 0.9668, 0.9597], ["O", 0.9486, 0.6497, 0.5654], ["O", 0.2266, 0.4978, 0.5832], ["O", 0.5339, 0.7378, 0.8451], ["Ta", 0.021, 0.7132, 0.8894], ["Ba", 0.7322, 0.7609, 0.9283], ["O", 0.9429, 0.5661, 0.8907], ["Ta", 0.8984, 0.3511, 0.4891], ["Ba", 0.4001, 0.8083, 0.6916], ["Ta", 0.0813, 0.0723, 0.5146], ["O", 0.4513, 0.0245, 0.7156], ["O", 0.0093, 0.5691, 0.7564], ["Ba", 0.4139, 0.1738, 0.5137], ["O", 0.3616, 0.1557, 0.8159], ["O", 0.6011, 0.6126, 0.6735], ["Ba", 0.9722, 0.7651, 0.4956], ["O", 0.712, 0.5575, 0.5849], ["O", 0.8761, 0.3806, 0.9884], ["O", 0.7804, 0.299, 0.4486], ["O", 0.2138, 0.0516, 0.7661], ["O", 0.1724, 0.8333, 0.7162], ["O", 0.991, 0.7691, 0.9483], ["O", 0.1209, 0.1319, 0.4188], ["Ta", 0.1328, 0.2103, 0.7378], ["O", 0.236, 0.9936, 0.4966], ["O", 0.2098, 0.1284, 0.8827], ["Ta", 0.4325, 0.8451, 0.5828], ["Ta", 0.5279, 0.5752, 0.8216], ["O", 0.6033, 0.4695, 0.8584], ["Ba", 0.228, 0.4798, 0.4983], ["Ta", 0.0996, 0.5255, 0.7117], ["O", 0.6346, 0.5635, 0.7779], ["Ta", 0.9003, 0.8835, 0.8208], ["O", 0.9387, 0.9157, 0.6848], ["O", 0.1283, 0.6231, 0.9887], ["O", 0.9279, 0.4086, 0.6124], ["O", 0.4508, 0.7529, 0.7695], ["O", 0.9103, 0.8646, 0.8807], ["O", 0.5337, 0.0027, 0.7945], ["Ba", 0.3707, 0.8299, 0.9026], ["O", 0.2779, 0.4638, 0.9572], ["O", 0.4464, 0.7876, 0.5254], ["O", 0.0309, 0.6108, 0.6709], ["O", 0.8121, 0.0417, 0.8149], ["Ba", 0.592, 0.5807, 0.5085], ["O", 0.2727, 0.9067, 0.8363], ["O", 0.0826, 0.3491, 0.7051], ["Ba", 0.5037, 0.4668, 0.9351], ["O", 0.952, 0.1932, 0.5004], ["O", 0.7999, 0.7365, 0.638], ["O", 0.4283, 0.0048, 0.5683]]}, "structure_after_r2scan": {"lattice_angstrom": [[10.88, 0.0, 0.0], [0.0, 10.88, 0.0], [0.0, 0.0, 33.11]], "sites_fractional": [["Si", 0.0233, 0.0248, 0.4138], ["Si", 0.233, 0.2361, 0.4125], ["Si", 0.0273, 0.5225, 0.4067], ["Si", 0.2312, 0.7244, 0.4005], ["Si", 0.5182, 0.0207, 0.4153], ["Si", 0.719, 0.2304, 0.41], ["Si", 0.5014, 0.5174, 0.4102], ["Si", 0.7231, 0.7204, 0.4143], ["Si", 0.1291, 0.3737, 0.3689], ["Si", 0.3753, 0.1237, 0.3726], ["Si", 0.1178, 0.8785, 0.3696], ["Si", 0.3732, 0.6172, 0.3637], ["Si", 0.6141, 0.3732, 0.3704], ["Si", 0.8699, 0.1215, 0.373], ["Si", 0.6242, 0.8741, 0.3745], ["Si", 0.8707, 0.625, 0.3712], ["Si", 0.9957, 0.248, 0.3299], ["Si", 0.2512, 0.0, 0.3294], ["Si", 0.9952, 0.7498, 0.3288], ["Si", 0.2473, 0.494, 0.3257], ["Si", 0.495, 0.2472, 0.3287], ["Si", 0.7486, 0.9959, 0.3302], ["Si", 0.5017, 0.7539, 0.3288], ["Si", 0.7476, 0.4959, 0.3296], ["Si", 0.125, 0.125, 0.2875], ["Si", 0.375, 0.375, 0.2875], ["Si", 0.125, 0.625, 0.2875], ["Si", 0.375, 0.875, 0.2875], ["Si", 0.625, 0.125, 0.2875], ["Si", 0.875, 0.375, 0.2875], ["Si", 0.625, 0.625, 0.2875], ["Si", 0.875, 0.875, 0.2875], ["Si", 0.0, 0.0, 0.2464], ["Si", 0.25, 0.25, 0.2464], ["Si", 0.0, 0.5, 0.2464], ["Si", 0.25, 0.75, 0.2464], ["Si", 0.5, 0.0, 0.2464], ["Si", 0.75, 0.25, 0.2464], ["Si", 0.5, 0.5, 0.2464], ["Si", 0.75, 0.75, 0.2464], ["Si", 0.125, 0.375, 0.2054], ["Si", 0.375, 0.125, 0.2054], ["Si", 0.125, 0.875, 0.2054], ["Si", 0.375, 0.625, 0.2054], ["Si", 0.625, 0.375, 0.2054], ["Si", 0.875, 0.125, 0.2054], ["Si", 0.625, 0.875, 0.2054], ["Si", 0.875, 0.625, 0.2054], ["Si", 0.0, 0.25, 0.1643], ["Si", 0.25, 0.0, 0.1643], ["Si", 0.0, 0.75, 0.1643], ["Si", 0.25, 0.5, 0.1643], ["Si", 0.5, 0.25, 0.1643], ["Si", 0.75, 0.0, 0.1643], ["Si", 0.5, 0.75, 0.1643], ["Si", 0.75, 0.5, 0.1643], ["Si", 0.125, 0.125, 0.1232], ["Si", 0.375, 0.375, 0.1232], ["Si", 0.125, 0.625, 0.1232], ["Si", 0.375, 0.875, 0.1232], ["Si", 0.625, 0.125, 0.1232], ["Si", 0.875, 0.375, 0.1232], ["Si", 0.625, 0.625, 0.1232], ["Si", 0.875, 0.875, 0.1232], ["Si", 0.0008, 0.0007, 0.0804], ["Si", 0.2497, 0.2507, 0.0828], ["Si", 0.9997, 0.504, 0.0826], ["Si", 0.2486, 0.7524, 0.081], ["Si", 0.5048, 0.9936, 0.0838], ["Si", 0.7515, 0.2502, 0.0819], ["Si", 0.5005, 0.4997, 0.0813], ["Si", 0.7518, 0.7495, 0.0809], ["Si", 0.1281, 0.3808, 0.0431], ["Si", 0.3792, 0.1207, 0.0458], ["Si", 0.1269, 0.8805, 0.0368], ["Si", 0.3752, 0.6254, 0.0405], ["Si", 0.628, 0.3766, 0.04], ["Si", 0.8812, 0.1317, 0.0397], ["Si", 0.6284, 0.8747, 0.0397], ["Si", 0.8804, 0.6307, 0.0387], ["Si", 0.9887, 0.2845, 0.0005], ["Si", 0.2827, 0.989, 0.0005], ["Si", 0.0299, 0.7304, 0.9951], ["Si", 0.2321, 0.5172, 0.0002], ["Si", 0.5235, 0.2166, 0.0056], ["Si", 0.7379, 0.0223, 0.0008], ["Si", 0.4793, 0.7691, 1.0], ["Si", 0.775, 0.4838, 0.9998], ["O", 0.4469, 0.2493, 0.9643], ["O", 0.943, 0.2529, 0.8642], ["O", 0.4602, 0.9744, 0.4582], ["O", 0.1953, 0.6953, 0.8893], ["O", 0.2587, 0.0534, 0.9561], ["Ta", 0.8798, 0.5035, 0.5684], ["O", 0.7656, 0.7437, 0.4601], ["O", 0.4439, 0.411, 0.5453], ["O", 0.2628, 0.59, 0.716], ["O", 0.6178, 0.1311, 0.4287], ["O", 0.2103, 0.7488, 0.503], ["O", 0.3256, 0.7833, 0.4337], ["Ta", 0.6544, 0.6865, 0.6228], ["Ba", 0.4677, 0.4649, 0.7175], ["O", 0.0559, 0.2502, 0.9588], ["Ba", 0.1318, 0.3051, 0.6123], ["Ba", 0.1261, 0.3958, 0.9018], ["O", 0.2713, 0.2823, 0.4566], ["O", 0.3769, 0.8763, 0.9872], ["O", 0.7192, 0.5413, 0.9593], ["Ta", 0.9351, 0.1957, 0.8122], ["O", 0.0453, 0.0358, 0.8287], ["O", 0.5714, 0.8478, 0.6171], ["Ba", 0.5855, 0.2343, 0.8414], ["O", 0.0035, 0.4263, 0.5307], ["Ta", 0.3287, 0.856, 0.4855], ["Ta", 0.3945, 0.4942, 0.5914], ["O", 0.3857, 0.3132, 0.8898], ["O", 0.0866, 0.2815, 0.7922], ["Ba", 0.9973, 0.0561, 0.9247], ["O", 0.4808, 0.6491, 0.59], ["O", 0.0219, 0.9661, 0.547], ["O", 0.6137, 0.6163, 0.4199], ["O", 0.4452, 0.4899, 0.4541], ["O", 0.5188, 0.7198, 0.9553], ["Ba", 0.7269, 0.1099, 0.7336], ["O", 0.004, 0.9821, 0.4606], ["O", 0.3037, 0.2747, 0.7349], ["O", 0.5435, 0.2569, 0.7579], ["O", 0.4759, 0.0706, 0.8977], ["O", 0.9856, 0.4632, 0.451], ["Ta", 0.5914, 0.8594, 0.7869], ["Ba", 0.0457, 0.8075, 0.6155], ["Ba", 0.8588, 0.5216, 0.8152], ["O", 0.7768, 0.4284, 0.5215], ["O", 0.1321, 0.1139, 0.6925], ["Ba", 0.8263, 0.7205, 0.7126], ["O", 0.9759, 0.1269, 0.7486], ["O", 0.63, 0.1231, 0.989], ["O", 0.8108, 0.2943, 0.7919], ["O", 0.7614, 0.81, 0.8109], ["O", 0.0162, 0.7398, 0.8298], ["O", 0.1304, 0.6279, 0.4233], ["Ba", 0.2271, 0.7186, 0.7877], ["O", 0.2987, 0.8353, 0.6119], ["Ta", 0.4117, 0.1488, 0.7575], ["Ta", 0.0608, 0.967, 0.721], ["Ta", 0.2235, 0.0678, 0.8279], ["O", 0.1701, 0.189, 0.5438], ["Ta", 0.3611, 0.1706, 0.9186], ["O", 0.3924, 0.5334, 0.8018], ["O", 0.6722, 0.8812, 0.7381], ["O", 0.4011, 0.4066, 0.6385], ["O", 0.9756, 0.8822, 0.766], ["O", 0.796, 0.9688, 0.9599], ["O", 0.9484, 0.6563, 0.5633], ["O", 0.2306, 0.5082, 0.581], ["O", 0.5412, 0.7536, 0.8415], ["Ta", 0.0303, 0.7223, 0.8887], ["Ba", 0.7433, 0.7585, 0.9314], ["O", 0.9537, 0.5738, 0.8891], ["Ta", 0.8992, 0.356, 0.488], ["Ba", 0.4092, 0.8317, 0.6893], ["Ta", 0.0835, 0.0777, 0.5125], ["O", 0.4528, 0.0471, 0.716], ["O", 0.0142, 0.5837, 0.7539], ["Ba", 0.4187, 0.1824, 0.5099], ["O", 0.3664, 0.1666, 0.816], ["O", 0.6063, 0.6295, 0.6724], ["Ba", 0.9719, 0.7689, 0.4932], ["O", 0.7132, 0.5656, 0.5842], ["O", 0.8784, 0.3803, 0.9878], ["O", 0.7785, 0.3043, 0.4485], ["O", 0.2153, 0.0736, 0.7666], ["O", 0.1857, 0.8546, 0.7166], ["O", 0.9965, 0.7742, 0.9481], ["O", 0.1209, 0.1372, 0.4197], ["Ta", 0.1308, 0.2283, 0.7367], ["O", 0.2388, 0.0026, 0.4941], ["O", 0.2133, 0.1358, 0.8825], ["Ta", 0.4346, 0.8534, 0.5804], ["Ta", 0.5417, 0.5917, 0.8177], ["O", 0.612, 0.4864, 0.8555], ["Ba", 0.2305, 0.488, 0.496], ["Ta", 0.1023, 0.5413, 0.7086], ["O", 0.6519, 0.5829, 0.7751], ["Ta", 0.9097, 0.8939, 0.82], ["O", 0.951, 0.9223, 0.6828], ["O", 0.1279, 0.62, 0.987], ["O", 0.9277, 0.4161, 0.6119], ["O", 0.4604, 0.7726, 0.7659], ["O", 0.9166, 0.8716, 0.8797], ["O", 0.5444, 0.0219, 0.7933], ["Ba", 0.3854, 0.8405, 0.9017], ["O", 0.2795, 0.4605, 0.9585], ["O", 0.4475, 0.7927, 0.5235], ["O", 0.0296, 0.6267, 0.6687], ["O", 0.8192, 0.0512, 0.8141], ["Ba", 0.5963, 0.5896, 0.5051], ["O", 0.2802, 0.9149, 0.8352], ["O", 0.0854, 0.3648, 0.7024], ["Ba", 0.5033, 0.4761, 0.9352], ["O", 0.9531, 0.1981, 0.4992], ["O", 0.8022, 0.7514, 0.6352], ["O", 0.4323, 0.0123, 0.5651]]}, "definitions": "The barrier for holes is the channel's valence edge less the insulator's, and that for electrons is the insulator's conduction edge less the channel's. By our own rule, the glass's valence edge passes over one filled level for every 20 anions, which in oxides usually puts it 0.2 to 0.7 eV under the highest, and with nitrogen can put it further. Its conduction edge passes over up to as many empty levels that are spread over fewer than ten atoms.", "run_times": ["r²SCAN and HSE06 on the channel's crystal in our DFT code (8 atoms): 26 s on 16 vCPUs (Intel Xeon).", "melt, quench and vibrations of the glass with PET-MAD, 6 runs (99 atoms): 1,516 to 2,154 s each on 4 vCPUs (AMD EPYC).", "r²SCAN relaxation of the glass in our DFT code, 6 runs (99 atoms): 281 to 821 s each on 16 vCPUs (AMD EPYC, Intel Xeon).", "levels of the glass in our DFT code, once with HSE06 and twice with dielectric-dependent PBE0, 6 runs (99 atoms): 267 to 786 s each on 16 vCPUs (AMD EPYC, Intel Xeon).", "melt and quench of the insulator on the channel with PET-MAD, 10 runs (203 atoms): 536 to 1,494 s each on 16 vCPUs (AMD EPYC, Intel Xeon).", "r²SCAN relaxation of the stack in our DFT code, 10 runs (203 atoms): 139 to 433 s each on 16 vCPUs (AMD EPYC, Intel Xeon)."]}